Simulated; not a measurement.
{"formula": "CaGa2Se4", "space_group": "Fddd", "property": "point defect", "of": {"defect": "Se vacancy", "site": ["Se", "32h", 0.0016, 0.2501, 0.6636]}, "method": {"name": "r²SCAN supercell at one k-point, searched from several starting structures in PBEsol, corrected for its size, and set against HSE06's band edges", "program": "VASP 6.6.1, with our DFT code for the band edges and the permittivity, and pydefect 0.10.1 for the correction", "known_error": "Seven anion vacancies' levels were 0.6 eV from measured ones on average; formation energies were 0.5 eV off for Schottky and Frenkel pairs, nearly all in halides, and a like calculation of neutral oxygen vacancies was 0.8 eV off."}, "notes": ["The remaining notes are on the crystal's structure and ground state.", "The gap in r²SCAN is typically 20 to 30% too narrow, by our tests."], "caution": "Some of these results are doubtful; see the notes after them.", "structure": {"origin_choice": 2, "cell": {"a": 12.737, "b": 21.107, "c": 21.213}, "sites": [["Ca", "8a", 0.125, 0.125, 0.125], ["Ca", "8b", 0.125, 0.125, 0.625], ["Ca", "16g", 0.125, 0.125, 0.3729], ["Ga", "32h", 0.0848, 0.3044, 0.2497], ["Ga", "32h", 0.1237, 0.2612, 0.7506], ["Se", "32h", 0.0021, 0.0932, 0.2486], ["Se", "32h", 0.016, 0.083, 0.7514], ["Se", "32h", -0.0016, 0.2502, 0.1631], ["Se", "32h", 0.0016, 0.2501, 0.6636]], "relaxed_in": "r²SCAN", "starting_structure": "a measured one from the Crystallography Open Database"}, "values": {"host_band_gap_eV": 3.03, "stable_charges": [2, 0, -1, -2], "further_charges_may_be_stable": true, "transition_levels": [{"charges": "+2/0", "above_valence_band_eV": 1.25, "below_conduction_band_eV": 1.79}, {"charges": "0/-1", "above_valence_band_eV": 2.28, "below_conduction_band_eV": 0.75}, {"charges": "-1/-2", "above_valence_band_eV": 2.45, "below_conduction_band_eV": 0.59}], "formation_energy_with_fermi_level_at_valence_band_top_eV": {"+2": -0.39, "+1": 1.44, "0": 2.1, "-1": 4.38, "-2": 6.83}, "formation_energy_with_fermi_level_in_mid_gap_eV": 2.1, "growth_for_these_energies": {"favours_the_defect": "most", "chemical_potentials_from_elements_at_0_K_eV": {"Se": -0.81}, "in_equilibrium_with": ["solid CaSe from the Materials Project", "solid GaSe from the Materials Project"]}, "opposite_growth": {"chemical_potentials_from_elements_at_0_K_eV": {"Se": 0.0}, "in_equilibrium_with": ["elemental Se"], "adds_to_formation_energy_eV": 0.81}, "unpaired_electrons": {"+2": 0, "0": 0, "-1": 1, "-2": 0}, "capture_of_a_carrier": {"charge_before": -1, "captures": "hole", "zero_phonon_line_eV": 2.28, "relaxation_energy_eV": 0.51, "mean_phonon_energy_meV": 19, "huang_rhys_factor": 27.0, "classical_barrier_to_nonradiative_capture_eV": 1.55, "emission_peak_if_radiative_eV": 1.78, "emission_width_at_300_K_eV": 0.39}}, "ground_state": {"method": "r²SCAN", "program": "our DFT code", "energy_above_hull_meV_per_atom": 0, "magnetic_order": "none"}, "notes_on_the_results": {"notes": ["Charges from +2 to −2 were calculated, in a supercell of 56 atoms whose images lie 12.3 Å apart. There, at one mean-value k-point, away from Γ, VASP relaxed 16 defect structures with PBEsol, and then, with r²SCAN, the best at each charge that the defect held. A relaxation stops, often at its first step in the second functional, once it is predicted to gain under 4 meV more in the first or 8 meV in the second, and that gain is counted. One that runs out of steps may have up to 50 meV left. The size correction (after Kumagai and Oba) uses a static permittivity of 9.8 to 12.6 by axis. Of three sites it is on the one that is lowest at a charge of +2, by 0.11 and 0.29 eV in PBEsol. Its other charges were started only there, and on another site its levels may differ. Of the four sites that Se has, only three were calculated.", "Aligned by the mean electrostatic potential, HSE06's valence-band top lies 0.28 eV below r²SCAN's, and its conduction-band bottom 0.31 eV above r²SCAN's, whose gap is 2.44 eV with the supercell's settings. Unless it is said below, a deep level stays put while those edges move, so its depth changes by that edge's shift.", "The level (+2/0) takes more than one electron at once (negative U), and there the charge +1 lies 0.59 eV higher.", "At a charge of +2, one Ga atom nearby moves 1.0 Å away from the site, and then has 4 Se at 2.31 to 2.78 Å, while one other Ga atom moves 1.0 Å away from the site. At a charge of 0, its 2 nearest Ga (at first 2.43 Å away) move about 0.25 Å inwards. At a charge of −1, with one unpaired electron and 53% of the atoms' spin on two Ga, its 2 nearest Ga (at first 2.43 Å away) move about 0.45 Å inwards. At a charge of −2, its 2 nearest Ga (at first 2.43 Å away) move about 0.6 Å inwards.", "At a charge of −1 the defect can capture a hole from the valence-band top, which frees 2.28 eV. The atoms then move, by 4.8 amu^½ Å in mass-weighted distance, and give 0.51 eV to phonons, so the emission peaks at 1.78 eV. Of that relaxation, 0.12 eV is the correction for the cell's size, mostly for the ions' polarisation beyond it. The motion and its forces are only those within the cell. By the forces that set off that motion, the phonons' mean energy is 19 meV, and so the Huang–Rhys factor is 27. That makes the band 0.23 eV wide at half its height in the cold, and 0.39 eV at 300 K. The two states' parabolas cross 1.6 eV up, which is the classical barrier to capture without light. Any error in HSE06's gap passes into these energies. Stiff modes rule the phonons' mean energy, so the Huang–Rhys factor is a lower bound. In our tests in GaN, this method's emission peaks were 0.15 to 0.9 eV too low.", "With the Fermi level at the conduction-band bottom, Ga on Se's site and a distant vacancy of Ga together cost 0.8 eV less, so there this vacancy may turn into such a pair. A separate search, for the crystal's doping limits, found this defect lower, with a formation energy at the valence-band top of 4.16 eV at a charge of −1 and 6.57 eV at −2, though perhaps on another site. So a stable charge or a level may be missing or wrong here.", "With the Fermi level less than 0.20 eV above the valence-band top its energy is below zero, so it would form until it had pushed the Fermi level back.", "The charge −1 is stable by only 0.08 eV, which is within this method's error, so it may not be stable at all. Only the nearest neighbours are listed, so longer bonds may be left out. HSE06 often makes so wide a gap too narrow, by a few tenths of an eV or, in the widest, by over 2 eV, so levels may lie further from one edge or both than is given, and one just inside the true gap may be missed. The edges' error also passes into the formation energies of charged states, and of those with a shallow or localised carrier.", "The remaining notes are on the crystal's structure and ground state.", "An estimate puts this formula's other structure higher. It rests on a stored DFT result in our DFT code's r²SCAN+rVV10, shifted by a fit to the scale of our DFT code's r²SCAN. Only the shift depends on a structure that a learned potential relaxed."]}, "run_times": {"this_property": ["Our DFT code, r²SCAN single point (56 atoms, 2×2×2 k-mesh): 39 s on 4 vCPUs (AMD EPYC).", "Our DFT code, HSE06 single point with band energies (56 atoms, 4 k-points, bands at 3 k-points): 15 min on 32 vCPUs (AMD EPYC).", "Our DFT code, r²SCAN single point with band energies (56 atoms, 3×3×3 k-mesh, bands at 4 k-points): 35 s on 16 vCPUs (AMD EPYC).", "Our DFT code, r²SCAN DFPT Γ-point phonons, permittivity and Born charges with their ground state (56 atoms, 16 k-points, further k-points of its own for the field's response): 9.6 min on 16 vCPUs (AMD EPYC).", "pydefect, finite-size charge corrections, 17 runs: 2 to 3 s each on 4 vCPUs, summing to 41 s.", "Its runs, timed or not, include those on the perfect crystal, and any on an element, but not those behind its hull of competing phases."]}}